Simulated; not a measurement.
{"formula": "La3YO6", "space_group": "R-3", "property": "point defect", "of": {"defect": "V on Y's site", "site": ["Y", "3a", 0, 0, 0]}, "method": {"name": "HSE06 supercell at one k-point, with the atoms held where r²SCAN left them after a search in PBEsol, and corrected for its size", "program": "VASP 6.6.1, with our DFT code for the band gap and the permittivities, and pydefect 0.10.1 for the correction", "known_error": "Twelve levels of V to Ni in five semiconductors, none an oxide or halide, lay 0.2 eV too near the valence band on average and up to 0.75."}, "notes": ["VASP then ran HSE06 on five of the defect's structures and on the perfect cell, with the atoms held. Those are the states that were stable in r²SCAN or might become so, with any other spin that lay lowest in PBEsol but that neither of the two could hold, and the hybrid hasn't tested any other charge. The valence-band top is the perfect cell's highest level, moved by r²SCAN's step from its k-point to the true top, and the gap of 5.4 eV is HSE06's by our DFT code.", "Where V has a partly filled d or f shell, its levels are less sure, since its structures and spins come from semilocal functionals, and a hybrid too can misplace such a shell. Much of the conduction-band bottom lies on La, whose 4f levels r²SCAN misplaces, so the defect's levels are less sure than usual.", "Only the nearest neighbours are listed, so longer bonds may be left out.", "The remaining notes are on the crystal's structure and ground state.", "The gap in r²SCAN is typically 20 to 30% too narrow, by our tests."], "caution": "Some of these results are doubtful; see the notes after them.", "structure": {"cell": {"a": 10.145, "c": 11.787}, "sites": [["La", "18f", 0.0384, 0.2661, 0.2089], ["Y", "3a", 0, 0, 0], ["Y", "3b", 0, 0, 0.5], ["O", "18f", 0.0274, 0.1845, 0.8776], ["O", "18f", 0.0303, 0.2121, 0.4056]], "relaxed_in": "r²SCAN", "starting_structure": "a calculated one from the Alexandria database"}, "values": {"host_band_gap_eV": 5.38, "stable_charges": [2, 1, 0, -1], "transition_levels": [{"charges": "+2/+1", "above_valence_band_eV": 1.71, "below_conduction_band_eV": 3.68}, {"charges": "+1/0", "above_valence_band_eV": 2.7, "below_conduction_band_eV": 2.68}, {"charges": "0/-1", "above_valence_band_eV": 4.08, "below_conduction_band_eV": 1.3}]}, "ground_state": {"method": "r²SCAN", "program": "our DFT code", "energy_above_hull_meV_per_atom": 4, "magnetic_order": "none"}, "notes_on_the_results": {"notes": ["Charges from +2 to −2 were calculated, in a supercell of 60 atoms whose images lie 10.1 Å apart. There, at one mean-value k-point, away from Γ, VASP relaxed 24 defect structures with PBEsol, and then, with r²SCAN, the best at each charge that the defect held. A relaxation stops, often at its first step in the second functional, once it is predicted to gain under 4 meV more in the first or 8 meV in the second, and that gain is counted. One that runs out of steps may have up to 50 meV left. The size correction (after Kumagai and Oba) uses a static permittivity of 14.9 to 16.6 by axis. Of two sites it is on the one that is lowest at a charge of +2, by 0.98 eV in PBEsol. Its other charges were started only there, and on another site its levels may differ.", "As the Fermi level rises through the gap, the defect's charge goes from +2 to +1, then 0, then −1. (+2/+1) lies 1.71 eV above the valence-band top and 3.68 eV below the conduction-band bottom. (+1/0) lies 2.70 eV above the valence-band top and 2.68 eV below the conduction-band bottom. (0/−1) lies 4.08 eV above the valence-band top and 1.30 eV below the conduction-band bottom.", "Counting from the valence-band top, the study from r²SCAN's energies, in the same gap, has (+2/+1) at 2.29 eV; (+1/0) at 3.09 eV; (0/−1) at 4.06 eV.", "At a charge of +2, it has 6 O at 1.92 to 1.94 Å, where Y had 6 O at 2.27 Å. At a charge of +1, with one unpaired electron and 91% of the atoms' spin on one V, it has 6 O at 1.91 to 2.09 Å, where Y had 6 O at 2.27 Å. At a charge of 0, with two unpaired electrons and 99% of the atoms' spin on one V, it has 6 O at 2.10 Å, where Y had 6 O at 2.27 Å. At a charge of −1, with three unpaired electrons and 97% of the atoms' spin on one V, it has 6 O at 2.20 Å, where Y had 6 O at 2.27 Å.", "In HSE06 some of the charge is in a band at a charge of −2, so that state is left out.", "HSE06 often makes so wide a gap too narrow, by a few tenths of an eV or, in the widest, by over 2 eV, so levels may lie further from one edge or both than is given, and one just inside the true gap may be missed.", "The remaining notes are on the crystal's structure and ground state.", "Learned potentials relaxed some other structures of this formula and put them higher, and DFT didn't calculate them, so one may still be lower."]}, "run_times": {"this_property": ["Our DFT code, r²SCAN single point (20 atoms, 32 k-points): 11 s on 4 vCPUs (Intel Xeon 6975P-C).", "Our DFT code, HSE06 single point with band energies (20 atoms, 3×3×3 k-mesh, bands at 1 k-point): 72 s on 16 vCPUs (AMD EPYC).", "Our DFT code, r²SCAN single point with band energies (20 atoms, 54 k-points, bands at 4 k-points): 6 s on 16 vCPUs (AMD EPYC).", "Our DFT code, r²SCAN DFPT Γ-point phonons, permittivity and Born charges with their ground state (20 atoms, 32 k-points, further k-points of its own for the field's response): 32 s on 16 vCPUs (AMD EPYC).", "pydefect, finite-size charge corrections, 27 runs: 2 to 3 s each on 4 vCPUs (AMD EPYC), summing to 59 s.", "Its runs, timed or not, include those on the perfect crystal, and the semilocal search for the defect's structures."]}}